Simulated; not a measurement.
{"formula": "AgSnSb2Te4", "space_group": "P2/m", "property": "plasma frequency and Fermi velocity", "method": {"name": "r²SCAN+rVV10", "program": "The DFT code and BoltzTraP2 26.3.1", "known_error": "In our tests on 28 metals, its plasma frequencies missed the measured ones by 13% in the median and were mostly too high, most of all in the magnets Fe and FeSn, at 1.7 and 2.6 times the measured."}, "notes": ["BoltzTraP2 interpolated the bands from 4862 irreducible k-points. The sums over the Fermi surface are at 300 K, without spin–orbit coupling. The plasma frequency is Drude's, unscreened. All electrons are taken to have one mean free path λ, which isn't calculated. Correlations that make electrons heavier are left out."], "values": {"plasma_frequency_eV": 5.36, "rms_fermi_velocity_1e5_m_per_s": 7.88, "resistivity_times_mean_free_path_1e-16_ohm_m2": 14.3, "lowest_plasma_frequency_eV": 5.11, "highest_plasma_frequency_eV": 5.54, "resistivity_times_mean_free_path_along_best_axis_1e-16_ohm_m2": 13.8, "resistivity_times_mean_free_path_along_worst_axis_1e-16_ohm_m2": 15.3}, "structure": {"cell": {"a": 7.538, "b": 4.385, "c": 7.536, "beta": 109.34}, "sites": [["Ag", "1a", 0, 0, 0], ["Sn", "1e", 0.5, 0.5, 0], ["Sb", "1f", 0, 0.5, 0.5], ["Sb", "1g", 0.5, 0, 0.5], ["Te", "2m", 0.2432, 0, 0.7557], ["Te", "2n", 0.243, 0.5, 0.2434]], "relaxed_in": "r²SCAN+rVV10", "starting_structure": "a calculated one from the Alexandria database"}, "ground_state": {"method": "r²SCAN+rVV10", "program": "dft", "energy_above_hull_meV_per_atom": 76, "magnetic_order": "none"}, "notes_on_the_results": {"notes": ["The plasma frequency is 5.54 eV at 3° from [101], 5.42 along b and 5.11 at 3° from [10−1], with a root mean square of 5.36. On their own k-mesh, these sums have 0.52 states per eV and atom at the Fermi level.", "The resistivity times λ is 13.8 × 10⁻¹⁶ Ω m² at 5° from [101], 14.0 along b and 15.3 at 5° from [10−1], with a harmonic mean of 14.3."]}, "run_times": {"this_property": ["r²SCAN+rVV10 single point with band energies, 11 runs (8 atoms, 210 k-points): from 13 s (bands at 100 k-points) to 51 s (bands at 1,744 k-points) on 16 vCPUs (AMD EPYC), summing to 5.2 min.", "BoltzTraP2, band interpolation and Boltzmann transport, 4 runs (8 atoms, 4 bands): from 4 s (100 irreducible k-points) to 18 s (1,744 irreducible k-points) on 4 vCPUs (AMD EPYC), summing to 31 s.", "BoltzTraP2, band interpolation and Boltzmann transport (8 atoms, 4 bands, 4,862 irreducible k-points): 90 s on 32 vCPUs (AMD EPYC).", "Together these used 2.2 vCPU-hours."]}}